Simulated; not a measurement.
{"formula": "AgGaSn2", "space_group": "P4/mmm", "property": "electric field gradients and quadrupole couplings", "method": {"name": "r²SCAN", "program": "dft", "known_error": "In our tests on 74 crystals, 83 quadrupole couplings of various elements lay typically 10% from the measured ones, and within 25% four times in five, though small ones can be far off."}, "notes": ["The gradients are for atoms at rest. Vzz is the tensor's principal value of largest size. A coupling is the size of eQVzz/h, for the isotope's tabulated quadrupole moment Q (Stone, IAEA, INDC(NDS)-0833, 2021).", "Spin–orbit coupling is left out, which can move the gradients at and beside Sn. In our tests it moved some heavy elements' by next to nothing, and Bi's in Bi₂Se₃ by over half.", "The remaining notes are on the crystal's structure and ground state.", "r²SCAN puts grey tin, the reference for Sn, about 0.1 eV per atom too far below white tin, the metal (against the real difference in Mehl et al., arXiv:2010.07168). So a metal's formation energy can be about 0.1 eV too high for each Sn atom, as our fit to measured intermetallics also finds, with a wide scatter. That changes its energy above the hull only where elemental Sn is a competing phase."], "caution": "Some of these results are doubtful; see the notes after them.", "structure": {"cell": {"a": 3.26, "c": 8.4}, "sites": [["Ag", "1a", 0, 0, 0], ["Ga", "1b", 0, 0, 0.5], ["Sn", "2h", 0.5, 0.5, 0.2419]], "relaxed_in": "r²SCAN", "starting_structure": "a calculated one from the Alexandria database"}, "values": {"sites": {"Ag": {"Vzz_1e21_V_per_m2": -0.56, "asymmetry": 0.0}, "Ga": {"Vzz_1e21_V_per_m2": -0.96, "asymmetry": 0.0, "Vzz_axis": "along c", "isotope": "69Ga", "quadrupole_coupling_size_MHz": 3.96, "highest_NQR_line_MHz": 1.98}, "Sn": {"Vzz_1e21_V_per_m2": -1.23, "asymmetry": 0.0}}}, "ground_state": {"method": "r²SCAN", "program": "dft", "energy_above_hull_meV_per_atom": 190, "magnetic_order": "none"}, "notes_on_the_results": {"notes": ["By Löwdin's projections, Ga's p orbital along the axis of Vzz holds 0.56 electrons, and the two across it 0.55 each on average. These counts move charge from anions to cations, so they compare only between sites with like neighbours, and to about 0.03 electron. In our tests an imbalance of under 0.2 electron followed the gradient poorly.", "At Ag and Sn, a coarser mesh of k-points may change the gradient by up to a quarter, or by 0.04 × 10²¹ V/m² where it is small."]}, "run_times": {"this_property": ["r²SCAN single point with electric field gradients (4 atoms, 11,250 k-points): 12 s on 16 vCPUs (AMD EPYC).", "r²SCAN single point with electric field gradients (4 atoms, 4,410 k-points): 19 s on 4 vCPUs (AMD EPYC).", "r²SCAN single point (4 atoms, 2,400 k-points): 18 s on 4 vCPUs (AMD EPYC).", "Together these used 5.7 vCPU-minutes."]}}